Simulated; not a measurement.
{"formula": "Ca3N2", "space_group": "R-3c", "property": "surface energy and band edges", "of": {"face": "(0 1 -1 2)", "termination": "Ca, with N at 0.41 Å beneath it as cut"}, "method": {"name": "r²SCAN on a slab, with HSE06 for the band edges that are marked so", "program": "dft", "known_error": "In our tests on ten faces, ionisation energies were on average 0.4 eV off in HSE06 and 0.8 in r²SCAN, and up to 1.1 and 1.7 too low (MgO), and seven faces' affinities 0.3 and 0.4 eV off on average, and up to 0.9 and 1.2; the surface energy is untested."}, "notes": ["The band edges are the crystal's own, and leave out the face's states in the gap.", "The cut breaks 9.9 Ca–N (2.40 Å) bonds per nm², for the two new faces together.", "The slab is bare and stoichiometric. A learned potential (PET-OMat) chose its cut and starting positions, from which r²SCAN relaxed it, with its middle held. A reconstruction may have been missed.", "The remaining notes are on the crystal's structure and ground state.", "A real form can lie above another if it is made at high pressure or temperature. DFT can also misrank two forms, as r²SCAN puts rutile above anatase, and hcp Co above bcc.", "The gap in r²SCAN is typically 20 to 30% too narrow, by our tests."], "caution": "The crystal's structure or ground state is in some doubt; see the notes after the results.", "values": {"surface_energy_J_per_m2": 0.91, "ionisation_energy_eV": 3.08, "electron_affinity_eV": 1.86, "ionisation_energy_hse06_eV": 3.41, "electron_affinity_hse06_eV": 1.69, "gap_at_face_eV": 1.08, "empty_surface_states_below_conduction_bottom_eV": 0.14, "tensile_surface_stress_averaged_over_directions_N_per_m": 0.6, "outer_atoms_move_out_from_slab_middle_A": {"Ca": -0.09}}, "structure": {"cell": {"a": 6.162, "c": 16.507}, "sites": [["Ca", "18e", 0.2991, 0, 0.25], ["N", "12c", 0, 0, 0.1461]], "relaxed_in": "r²SCAN", "starting_structure": "a calculated one from the Materials Project", "slab": {"atoms": 50, "thickness_A": 22.4, "surface_cell": {"a": 6.16, "b": 6.55, "gamma": 90.0}}}, "ground_state": {"method": "r²SCAN", "program": "dft", "energy_above_hull_meV_per_atom": 17, "magnetic_order": "none"}, "notes_on_the_results": {"notes": ["The remaining notes are on the crystal's structure and ground state.", "The crystal lies 17 meV per atom above another structure of this formula, one from the Materials Project in space group Ia-3."]}, "run_times": {"this_property": ["The learned potential PET-OMat, first guess at the structure, which DFT may not use (10 atoms): 7 s on 4 vCPUs (AMD EPYC).", "The learned potential PET-OMat, screening and relaxations of candidate slabs, 3 runs (at most 128 atoms): from 51 s (1 face) to 5.2 min (13 faces) on 16 vCPUs, summing to 7.0 min.", "r²SCAN relaxation in a fixed cell, 7 runs (cell with vacuum): from 9 s (30 atoms, 9 k-points, 4 steps) to 99 s (40 atoms, 16 k-points, 5 steps) on 16 vCPUs (Intel Xeon), summing to 4.3 min.", "r²SCAN single point, 8 runs: from 12 s (10 atoms, 972 k-points) to 49 s (40 atoms, 81 k-points, cell with vacuum) on 16 vCPUs (Intel Xeon), summing to 3.5 min.", "r²SCAN single point, 4 runs: from 23 s (10 atoms, 175 k-points) to 35 s (30 atoms, 16 k-points, cell with vacuum) on 4 vCPUs (Intel Xeon), summing to 1.9 min.", "HSE06 single point with band energies (10 atoms, 108 k-points, bands at 1 k-point): 20 s on 16 vCPUs (AMD EPYC).", "r²SCAN single point with band energies, 2 runs (10 atoms, bands at 1 k-point): 6 s (50 k-points) and 7 s (108 k-points) on 4 vCPUs (Intel Xeon).", "r²SCAN single point with band energies, 2 runs (25 k-points, cell with vacuum): 31 s (40 atoms, bands at 20 k-points) and 48 s (50 atoms, bands at 16 k-points) on 16 vCPUs.", "HSE06 single point, 3 runs (30 atoms, cell with vacuum): from 46 s (9 k-points) to 1.8 min (16 k-points) on 16 vCPUs (Intel Xeon), summing to 3.6 min.", "Together these used 5.5 vCPU-hours.", "These runs were for 3 cuts of its faces together."]}}